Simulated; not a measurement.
{"formula": "YPd2Bi", "space_group": "Pmmn", "property": "optical response and colour of a metal", "method": {"name": "r²SCAN", "program": "dft", "known_error": "In our tests on 21 metals, its reflectance near 633 nm missed the measured one by 4 percentage points in the median, but by 19 to 28 in copper, TiN and AuAl₂, and in an earlier test by 38 in VN."}, "notes": ["The spectrum is that of independent particles, without local fields or spin–orbit coupling. The free electrons' damping isn't calculated, but taken as 0.1 eV. The transitions between bands are smeared by 0.1 eV, and their lifetimes, which would smooth peaks and dips, are left out.", "A reflectance is a flat surface's at normal incidence, and the colour is that of its mirror reflection in daylight. They and ε are means over polarisations. The film is free-standing and has that mean ε, and the sunlight is AM1.5G. The sphere is far smaller than the wavelength, and a value for a range is a mean over photon energy. The dip is the lowest clear local minimum from 390 to 750 nm, and its place is only rough.", "The lowest plasmon is taken as the first energy at which ε₁ rises through zero with an ε₂ under 2, or under 5 if that zero is sharp. The strongest peak of energy loss can lie far higher. Over 8 eV ε₁ often grazes zero, so the plasmon can be many eV wide, and another zero could have counted. Its energy hasn't been tested against measurement."], "values": {"unscreened_plasma_energy_of_free_electrons_eV": 2.3, "least_unscreened_plasma_energy_over_polarisations_eV": 2.02, "polarisation_of_plasmon_and_onset": "along a", "lowest_plasmon_eV": 11.99, "interband_onset_eV": null, "reflectance_percent": {"450 nm": 40, "550 nm": 48, "633 nm": 57, "650 nm": 58}, "permittivity_at_633_nm": {"ε1": -4.5, "ε2": 18}, "dip_in_reflectance": {"wavelength_nm": 400, "reflectance_percent": 39}, "interband_ε2": {"0.5 eV": 37, "0.75 eV": 39, "1 eV": 36, "1.25 eV": 36, "1.5 eV": 32, "2 eV": 17, "3 eV": 11, "5 eV": 11}, "plasmonic_quality_−ε1/ε2_at_633_nm": 0.24, "colour_CIELAB": {"L*": 76, "a*": 4, "b*": 10, "C*": 11}, "sunlight_absorbed_by_an_opaque_piece_percent": 46, "daylight_through_a_10_nm_film_percent": 32, "width_of_hyperbolic_range_eV": 0.0, "absorption_of_a_small_sphere_in_water_um2_per_um3": {"400 to 700 nm": 17, "700 to 1350 nm": 4.2}, "mean_interband_ε2_from_800_to_2500_nm": 36}, "structure": {"origin_choice": 2, "cell": {"a": 4.973, "b": 6.489, "c": 5.075}, "sites": [["Y", "2a", 0.25, 0.25, 0.2129], ["Pd", "4e", 0.25, 0.0058, 0.687], ["Bi", "2b", 0.25, 0.75, 0.2186]], "relaxed_in": "r²SCAN", "starting_structure": "a calculated one from the Alexandria database"}, "ground_state": {"method": "r²SCAN", "program": "dft", "energy_above_hull_meV_per_atom": 99, "magnetic_order": "none"}, "notes_on_the_results": {"notes": ["The free electrons' plasma energy is 2.30 eV (2.6 along a, 2.3 along b and 2.0 along c). The plasmon is given for light polarised along a, where the crystal conducts best. That polarisation's ε₁ first rises through zero at 0.46 eV, but with an ε₂ of 46 that is too damped to count as a plasmon. The lowest zero that is sharp, or has little loss, is the plasmon at 11.99 eV.", "For light polarised along a, the ε₂ of the transitions between bands is already over 1 at 0.3 eV, the lowest energy that is looked at, so no onset is given. A clear window, in which it stays under 1 just above the plasmon, is looked for only where the plasmon lies under 5 eV.", "At 633 nm, by axis, ε is −3.7 + 17i along a, −2.3 + 15i along b and −7.4 + 23i along c. Depending on the polarisation, it reflects 56% along a, 52% along b and 63% along c, a contrast of 10 points by the unrounded values.", "The absorption of a small sphere of it in water has no strong, clear peak between 0.5 and 5 eV, but rises to 43 μm² per μm³ by 5 eV. The sphere's plasmon needs ε₁ near −3.5 and a small ε₂.", "From 2.10 eV to 2.64 eV, ε₁ is negative for one polarisation and positive for another, and that is the widest of several such stretches. But to count as hyperbolic it has to be larger in size than ε₂ in both, and no such range is 0.05 eV wide. Within that stretch it comes nearest at 2.41 eV, where ε is 1.5 + 11i along a, 2.7 + 11i along b and −2.9 + 12i along c."]}, "run_times": {"this_property": ["r²SCAN single point with independent-particle optics (8 atoms, 360 k-points, 180-point k-mesh for the optics, 141 bands, k·p interpolation between the k-points): 47 s on 4 vCPUs (AMD EPYC)."]}}